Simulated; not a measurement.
{"formula": "SrCoN", "space_group": "Pnma", "property": "Bader charges", "method": {"name": "r²SCAN, with Bader's analysis of the density", "program": "our DFT code", "known_error": "In our tests on over 100 crystals, our DFT code's and VASP's mean charges of an element differed by 0.01 e in the median, and by about 0.3 e at most, in perchlorates, where our DFT code's match a calculation with all the electrons."}, "notes": ["A Bader charge is not an oxidation state: in a salt it's usually smaller, and in an alloy it also counts how the atoms share the space.", "Our own script averages the atoms' charges, and gives any maximum of the density on a bond between two like atoms of a non-metal or metalloid to those atoms.", "Electrons between the atoms, as in an electride, count as an atom's unless the density has a maximum there.", "The remaining notes are on the crystal's structure and ground state.", "r²SCAN can give a metal moments that are too large, or that the real one lacks, and can choose the wrong order."], "caution": "The crystal's structure or ground state is in some doubt; see the notes after the results.", "structure": {"cell": {"a": 9.004, "b": 4.584, "c": 5.309}, "sites": [["Sr", "4c", 0.1586, 0.25, 0.4839], ["Co", "4a", 0, 0, 0], ["N", "4c", 0.419, 0.25, 0.7313]], "relaxed_in": "r²SCAN", "starting_structure": "a calculated one from the Alexandria database"}, "values": {"mean_charges_e": {"Sr": 1.45, "Co": 0.13, "N": -1.58}, "mean_basin_volumes_Å3": {"Sr": 19.3, "Co": 18.9, "N": 16.5}}, "ground_state": {"method": "r²SCAN", "program": "our DFT code", "energy_above_hull_meV_per_atom": 31, "magnetic_order": "ferromagnetic"}, "notes_on_the_results": {"notes": ["The remaining notes are on the crystal's structure and ground state.", "The crystal lies 31 meV per atom above another structure of this formula, one from our own calculations in space group P4/mmm.", "Without a U, r²SCAN may turn an insulating nitride with moments into a metal: in our tests HSE06 opened a gap of over 0.3 eV in 12 of 40 such metals."]}, "run_times": {"this_property": ["Our DFT code, r²SCAN single point with Bader charges (12 atoms, 392 k-points, spin-polarised): 37 s on 16 vCPUs (AMD EPYC)."]}}